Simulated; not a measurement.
{"formula": "MgSc2Te4", "space_group": "Fd-3m", "property": "lattice thermal conductivity", "of": {"temperature_K": 300}, "method": {"name": "the phonons' Boltzmann equation with three-phonon, four-phonon and isotope scattering, and wave-like tunnelling between branches, on forces from r²SCAN+rVV10", "program": "The DFT code, phono3py 4.13 and FourPhonon 1.3, with our own scripts for the force constants", "known_error": "In our test of r²SCAN near 300 K on 44 crystals that are bonded in three dimensions, it lay typically 13% above single crystals' measured values and 50% above polycrystals', and one in ten was off by a factor of 2."}, "notes": ["The crystal is taken as perfectly ordered, and any mixing of its elements on one kind of site, as in a solid solution, would usually lower the conductivity, and greatly if their masses differ widely.", "The conductivity is a mean over directions, for the perfect lattice as it is at 0 K, whether or not that survives to this temperature.", "The force constants were fitted to the forces in 44 randomly displaced supercells, with Born charges found by perturbation theory with r²SCAN.", "The strongest bonds set the cubic forces' share, which says little of a loosely held atom.", "The carriers' medians are weighted by the heat that each mode carries, and that of the free path needn't be the product of the other two. These medians follow whichever modes still carry the heat, so more scattering can raise them.", "Branches are counted from the lowest at each wavevector.", "The phonons' mesh has 729 wavevectors, and a listed mode's share of the heat is that of all its equivalent wavevectors together. The modes nearest Γ also stand for the longer waves that the mesh misses, so their shares, and those of the lowest frequencies, depend on the mesh.", "Tunnelling between branches is in the conductivity, and is left out of the shares of the heat and of the medians.", "Wavevectors q are in the reciprocal axes of the conventional cell.", "The values leave out spin–orbit coupling.", "The remaining notes are on the crystal's structure and ground state.", "Without spin–orbit coupling, a narrow gap in r²SCAN+rVV10 of a compound of Sb, Te, Hg or Tl can be too wide as well as too narrow.", "With spin–orbit coupling a gap in r²SCAN+rVV10 is usually too narrow, so it needn't be nearer the real one than the gap without."], "values": {"conductivity_W_per_m_K": 3.9, "isotopically_pure_conductivity_W_per_m_K": 3.9, "conductivity_in_100_nm_grains_W_per_m_K": 2.1, "frequency_below_which_heat_is_carried_in_100_nm_grains_cm-1": {"50%": 41, "90%": 106}, "percent_of_heat_by_the_lowest_three_branches_in_100_nm_grains": 57, "lattice_thermal_diffusivity_mm2_per_s": 3.1, "isochoric_heat_capacity_MJ_per_m3_K": 1.26, "heat_carriers": {"median_free_path_nm": 83, "median_speed_km_per_s": 1.7, "median_lifetime_ps": 38, "percent_of_heat_capacity_that_carries_half_the_heat": 0.84}, "frequency_below_which_heat_is_carried_cm-1": {"50%": 30, "90%": 75}, "percent_of_heat_by_frequency_cm-1": {"0 to 20": 27, "20 to 40": 42, "40 to 60": 13, "60 to 80": 10, "80 to 100": 2, "100 to 120": 1, "120 to 140": 1, "over 140": 4}, "percent_of_heat_by_branch": {"1": 23, "2": 32, "3": 19, "4": 0, "5": 3, "6": 4, "7 to 42": 18}, "modes_that_carry_the_most_heat": [{"branch": 3, "at": "q = (1/9, 1/9, 1/9)", "equivalent_wavevectors": 8, "frequency_cm-1": 22, "speed_km_per_s": 3.9, "lifetime_ps": 86, "percent_of_heat": 6.7}, {"branch": 2, "at": "q = (1/9, 1/9, 1/9)", "equivalent_wavevectors": 8, "frequency_cm-1": 9, "speed_km_per_s": 1.6, "lifetime_ps": 320, "percent_of_heat": 4.2}, {"branch": 1, "at": "q = (1/9, 1/9, 1/9)", "equivalent_wavevectors": 8, "frequency_cm-1": 9, "speed_km_per_s": 1.6, "lifetime_ps": 320, "percent_of_heat": 4.2}, {"branch": 1, "at": "q = (2/9, 0, 0)", "equivalent_wavevectors": 6, "frequency_cm-1": 13, "speed_km_per_s": 2.0, "lifetime_ps": 270, "percent_of_heat": 3.9}, {"branch": 2, "at": "q = (2/9, 0, 0)", "equivalent_wavevectors": 6, "frequency_cm-1": 13, "speed_km_per_s": 2.0, "lifetime_ps": 270, "percent_of_heat": 3.9}, {"branch": 3, "at": "q = (1/3, 1/9, 1/9)", "equivalent_wavevectors": 24, "frequency_cm-1": 37, "speed_km_per_s": 3.2, "lifetime_ps": 35, "percent_of_heat": 3.8}, {"branch": 3, "at": "q = (2/9, 0, 0)", "equivalent_wavevectors": 6, "frequency_cm-1": 22, "speed_km_per_s": 3.4, "lifetime_ps": 70, "percent_of_heat": 2.9}, {"branch": 3, "at": "q = (2/9, 2/9, 0)", "equivalent_wavevectors": 12, "frequency_cm-1": 33, "speed_km_per_s": 3.4, "lifetime_ps": 43, "percent_of_heat": 2.8}], "heat_capacity_weighted_anharmonic_linewidth_percent_of_frequency": 1.4, "cubic_forces_at_classical_thermal_displacements_percent_of_harmonic": 21, "four_phonon_percent_of_heat_carrying_phonons_scattering": 11, "tunnelling_percent_of_conductivity": 4}, "structure": {"origin_choice": 2, "cell": {"a": 12.054}, "sites": [["Mg", "8a", 0.125, 0.125, 0.125], ["Sc", "16d", 0.5, 0.5, 0.5], ["Te", "32e", 0.2573, 0.2573, 0.2573]], "relaxed_in": "r²SCAN+rVV10", "starting_structure": "a calculated one, made by putting other elements into a structure from the Materials Project or the Crystallography Open Database and relaxing it with the learned potential PET-OMat"}, "ground_state": {"method": "r²SCAN+rVV10", "program": "dft", "energy_above_hull_meV_per_atom": 8, "magnetic_order": "none"}, "notes_on_the_results": {"notes": ["The conductivity would be 13% higher without four-phonon scattering, and unchanged in the relaxation-time approximation.", "Our own correction for the longest sound waves, which phono3py's mesh samples poorly, gives 12% of the conductivity.", "The grains' walls are taken to scatter every phonon. The conductivity in grains includes 0.14 W/(m K) of tunnelling, which was calculated again with the walls' scattering added to the modes' widths.", "Tunnelling isn't calculated again for the mean values without four-phonon scattering and with one isotope of each element, but is held at 0.17 W/(m K).", "By the fitted force constants, the lowest optical mode at Γ is 50 cm⁻¹, with 83% of its kinetic energy on Te and 17% on Sc; and the lowest mode of the waves that double the cell, at L, is 30 cm⁻¹, moving the atoms mostly across the wavevector, with 83% of its kinetic energy on Te and 15% on Sc. Under 40 cm⁻¹ the fit can be off by tens of cm⁻¹, and can hide a weak instability. A mode can be low because its atoms are heavy, so these shares needn't show which atom is held most loosely.", "A separate calculation of its harmonic spectrum, by frozen waves, found no imaginary mode at its own wavevectors."]}, "run_times": {"this_property": ["Drawing of randomly displaced supercells: 1 s on 4 vCPUs (Intel Xeon).", "r²SCAN+rVV10 single point, 48 runs: from 6 s (42 atoms, 4 k-points) to 46 s (70 atoms, 2×2×2 k-mesh) on 16 vCPUs (AMD EPYC), summing to 16 min.", "r²SCAN DFPT permittivity and Born charges with their ground state (14 atoms, 5×5×5 k-mesh, further k-points of its own for the field's response): 1.9 min on 4 vCPUs (AMD EPYC).", "phono3py and FourPhonon, phonon Boltzmann transport with three-phonon scattering and randomly sampled four-phonon processes, after a fit of force constants to given forces (14 atoms, 729 three-phonon q-points): 85 s on 16 vCPUs (AMD EPYC).", "Together these used 4.9 vCPU-hours."]}}